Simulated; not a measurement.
{"series": "Ni adatoms on Si(100), with different endings", "what_changes": "the surface's ending", "about": "These values are gathered from the members' own records, and the series may have further members that aren't given here. A pair of members is compared in the methods that have both. The methods disagree on it if two put it in opposite orders, each by more than any stated margin, and it's otherwise too close to tell if one is within that margin. Signs are counted likewise. A percentage is null where the mean size is within the margin. Agreement between methods doesn't show that they're right.", "quantities": [{"quantity": "adsorption energy, in eV", "methods_and_checks": ["Plane-wave PAW in the DFT code. Sites and paths were searched on a learned potential that was corrected to each member's first method, and were converged in every semilocal one, while any hybrid's values are single points. An adsorption energy is from the clean slab and the free atom, and is negative where the atom binds. Against 26 measured adsorption energies of metal atoms, nearly all on metals, r²SCAN+rVV10's median error is 26% (0.53 eV; always guessing the measured median gives 15%), and it binds too strongly in 21. That misses our mark of 10%."], "members": [{"member": "Si(100)-(2×1), with one Cl on each dimer atom", "note": "Its own record lists a doubt, and the adatom is only metastable on the surface.", "r²SCAN+rVV10": -4.19, "rev-vdW-DF2": -4.147, "PBEsol": -5.07, "HSE06+D3(BJ)": -3.127}, {"member": "Si(100)-(2×1), with one H on each dimer atom", "note": "Its own record lists a doubt, and the adatom is only metastable on the surface. The search's lowest site opens no bond of the surface's caps. A separate start, with the atom inside one of the surface's bonds to H, ended with one Si–H bond open, 2.68 eV higher in r²SCAN+rVV10. That is only a local minimum, and other such structures, which can be far lower, weren't sought.", "r²SCAN+rVV10": -4.134, "rev-vdW-DF2": -4.104, "PBEsol": -5.031, "HSE06+D3(BJ)": -3.073}, {"member": "Si(100)-(2×1), with one OH and one H on each dimer, and every OH on the same side of the row", "note": "Its own record lists a doubt. The search's lowest site opens no bond of the surface's caps. A separate start, with the atom inside one of the surface's bonds to H, ended with one O–H bond open, 1.96 eV higher in r²SCAN+rVV10. That is only a local minimum, and other such structures, which can be far lower, weren't sought.", "r²SCAN+rVV10": -4.27, "rev-vdW-DF2": -4.233, "PBEsol": -5.163, "HSE06+D3(BJ)": -3.19}, {"member": "bare Si(100), with buckled dimers (p(2×2))", "note": "Its own record lists a doubt, and the adatom is only metastable on the surface. A rearranged structure has an adsorption energy of -5.35 eV in r²SCAN+rVV10.", "r²SCAN+rVV10": -4.157, "rev-vdW-DF2": -4.193, "PBEsol": -5.041, "HSE06+D3(BJ)": -2.753}], "agreement": {"margin": 0.02, "all methods": {"on_each_member's_sign": {"agree": 4, "disagree": 0}, "on_each_pair's_order": {"agree": 4, "disagree": 2}}, "rev-vdW-DF2 against r²SCAN+rVV10": {"on_each_member's_sign": {"agree": 4, "disagree": 0}, "on_each_pair's_order": {"agree": 5, "disagree": 1}, "mean_difference": 0.0185, "mean_absolute_difference_as_percent_of_the_mean_size": 0.9, "mean_absolute_difference_in_changes_between_members_as_percent_of_their_mean_size": 55.3}, "PBEsol against r²SCAN+rVV10": {"on_each_member's_sign": {"agree": 4, "disagree": 0}, "on_each_pair's_order": {"agree": 5, "disagree": 0, "too_close_to_tell": 1}, "mean_difference": -0.889, "mean_absolute_difference_as_percent_of_the_mean_size": 21.2, "mean_absolute_difference_in_changes_between_members_as_percent_of_their_mean_size": 13.6}, "HSE06+D3(BJ) against r²SCAN+rVV10": {"on_each_member's_sign": {"agree": 4, "disagree": 0}, "on_each_pair's_order": {"agree": 5, "disagree": 1}, "mean_difference": 1.15, "mean_absolute_difference_as_percent_of_the_mean_size": 27.5, "mean_absolute_difference_in_changes_between_members_as_percent_of_their_mean_size": 237.2}}}]}